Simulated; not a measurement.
{"formula": "La5Ni2Cu5", "space_group": "C2/m", "property": "electric field gradients and quadrupole couplings", "method": {"name": "r²SCAN", "program": "our DFT code", "known_error": "In our tests on 74 crystals, 83 quadrupole couplings of various elements lay typically 10% from the measured ones, and within 25% four times in five, though small ones can be far off."}, "notes": ["The gradients are for atoms at rest. Vzz is the tensor's principal value of largest size. A coupling is the size of eQVzz/h, for the isotope's tabulated quadrupole moment Q (Stone, IAEA, INDC(NDS)-0833, 2021). A site's number counts its element's sites in the structure's order.", "The gradient at Ni is less sure than the known error says. In our repeats of gradients over 0.3 × 10²¹ V/m² that passed our other checks, our DFT code's and VASP's sizes differed by over a quarter at 17 of 48 sites of Ni and 12 of 44 of Ir, against 4% of all others.", "At La1, La2, La3 and Ni, a coarser mesh of k-points may change the gradient by up to a quarter, or by 0.04 × 10²¹ V/m² where it is small."], "caution": "Some of these results are doubtful; see the notes after them.", "values": {"sites": {"La1": {"Vzz_1e21_V_per_m2": 3.38, "asymmetry": 0.69, "isotope": "139La", "quadrupole_coupling_size_MHz": 16.9, "highest_NQR_line_MHz": 3.43}, "La2": {"Vzz_1e21_V_per_m2": 8.82, "asymmetry": 0.18, "isotope": "139La", "quadrupole_coupling_size_MHz": 43.9, "highest_NQR_line_MHz": 9.38}, "La3": {"Vzz_1e21_V_per_m2": -6.8, "asymmetry": 0.91, "isotope": "139La", "quadrupole_coupling_size_MHz": 33.9, "highest_NQR_line_MHz": 6.61}, "Ni": {"Vzz_1e21_V_per_m2": 5.24, "asymmetry": 0.4, "isotope": "61Ni", "quadrupole_coupling_size_MHz": 20.5, "highest_NQR_line_MHz": 10.5}, "Cu1": {"Vzz_1e21_V_per_m2": -3.92, "asymmetry": 0.13, "Vzz_axis": "along c", "isotope": "63Cu", "quadrupole_coupling_size_MHz": 20.8, "highest_NQR_line_MHz": 10.4}, "Cu2": {"Vzz_1e21_V_per_m2": 6.39, "asymmetry": 0.43, "Vzz_axis": "at 89° to its shortest bond (to Ni)", "isotope": "63Cu", "quadrupole_coupling_size_MHz": 34.0, "highest_NQR_line_MHz": 17.5}, "Cu3": {"Vzz_1e21_V_per_m2": -4.62, "asymmetry": 0.16, "Vzz_axis": "at 14° to its shortest bond (to Ni)", "isotope": "63Cu", "quadrupole_coupling_size_MHz": 24.6, "highest_NQR_line_MHz": 12.3}}}, "structure": {"cell": {"a": 15.658, "b": 4.013, "c": 11.468, "beta": 131.97}, "sites": [["La", "2a", 0, 0, 0], ["La", "4i", 0.3018, 0, 0.4064], ["La", "4i", 0.3846, 0, 0.1875], ["Ni", "4i", 0.3864, 0, 0.7379], ["Cu", "2c", 0, 0, 0.5], ["Cu", "4i", 0.0693, 0, 0.3338], ["Cu", "4i", 0.2922, 0, 0.8517]], "relaxed_in": "r²SCAN", "starting_structure": "a calculated one from the Alexandria database"}, "ground_state": {"method": "r²SCAN", "program": "our DFT code", "energy_above_hull_meV_per_atom": 46, "magnetic_order": "none"}, "notes_on_the_results": {"notes": ["By Löwdin's projections, Cu1's d orbitals hold 9.73 electrons, and dxy + dx²−y² − (dxz + dyz)/2 − dz² is 0.00, with z along the axis of Vzz; Cu2's d orbitals hold 9.69 electrons, and dxy + dx²−y² − (dxz + dyz)/2 − dz² is +0.01, with z along the axis of Vzz; Cu3's d orbitals hold 9.70 electrons, and dxy + dx²−y² − (dxz + dyz)/2 − dz² is +0.01, with z along the axis of Vzz. These counts move charge from anions to cations, so they compare only between sites with like neighbours, and to about 0.03 electron. A positive imbalance makes Vzz more positive, but uneven p orbitals, which aren't counted, often outweigh it.", "Where the asymmetry is near 1, Vzz's sign and axis say little."]}, "run_times": {"this_property": ["Our DFT code, r²SCAN single point with electric field gradients, 2 runs (12 atoms): 26 s (375 k-points) and 51 s (756 k-points) on 16 vCPUs (AMD EPYC).", "Our DFT code, r²SCAN single point (12 atoms, 375 k-points): 53 s on 16 vCPUs (AMD EPYC).", "Together these used 35 vCPU-minutes."]}}